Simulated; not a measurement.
{"formula": "C9H5Cl2NO", "space_group": "P2/c", "property": "band gap", "method": {"name": "HSE06, without phonons or spin–orbit coupling, but for the values that name the coupling", "program": "dft", "known_error": ""}, "notes": ["Coordinates of k are in the reciprocal axes of the conventional cell."], "structure": {"cell": {"a": 15.451, "b": 3.746, "c": 16.02, "beta": 118.52}, "sites": [["C", "4g", 0.0589, 0.093, 0.4309], ["C", "4g", 0.136, 0.1843, 0.5207], ["C", "4g", 0.1654, 0.1547, 0.8841], ["C", "4g", 0.1781, 0.3239, 0.811], ["C", "4g", 0.2306, 0.0975, 0.5419], ["C", "4g", 0.2484, 0.0792, 0.9742], ["C", "4g", 0.2727, 0.4221, 0.8318], ["C", "4g", 0.3428, 0.186, 0.99], ["C", "4g", 0.3548, 0.3552, 0.9204], ["H", "4g", 0.017, 0.1549, 0.0885], ["H", "4g", 0.0409, 0.2617, 0.7127], ["H", "4g", 0.1212, 0.3189, 0.5724], ["H", "4g", 0.2921, 0.1636, 0.6104], ["H", "4g", 0.4268, 0.4354, 0.9317], ["O", "4g", 0.103, 0.3897, 0.7254], ["N", "4g", 0.0725, 0.07, 0.865], ["Cl", "4g", 0.2915, 0.3758, 0.2449], ["Cl", "4g", 0.4453, 0.1013, 0.0988]], "relaxed_in": "r²SCAN+rVV10", "starting_structure": "a measured one from the Crystallography Open Database"}, "values": {"band_gap_eV": 3.04, "gap_type": "direct", "valence_top_at": "Γ", "conduction_bottom_at": "Γ", "least_direct_gap_eV": 3.04, "band_gap_with_spin_orbit_eV": 3.04}, "ground_state": {"method": "r²SCAN+rVV10", "program": "dft", "energy_above_hull_meV_per_atom": 282, "band_gap_eV": 2.33, "magnetic_order": "none"}, "notes_on_the_results": {"notes": ["The valence bands are as high at the zone-boundary point k = (0.5, 0, 0), to within 0.01 eV.", "Spin–orbit coupling doesn't change the gap in r²SCAN on this structure, and so is taken not to change HSE06's."]}, "run_times": {"this_property": ["HSE06 single point with band energies (72 atoms, 15 k-points, bands at 7 k-points): 57 s on 32 vCPUs (Intel Xeon).", "r²SCAN single point, 2 runs (72 atoms): 16 s (18 k-points) and 27 s (56 k-points) on 16 vCPUs (Intel Xeon).", "r²SCAN single point with band energies, 2 runs (72 atoms, 18 k-points): 27 s (bands at 21 k-points) and 40 s (bands at 37 k-points) on 16 vCPUs (Intel Xeon).", "r²SCAN+SOC single point with band energies (72 atoms, 18 k-points, with a search for the band edges over many further k-points): 44 s on 16 vCPUs (Intel Xeon).", "Together these used 71 vCPU-minutes.", "Of these, the runs added for a study of the band edges with spin–orbit coupling (methods run: r²SCAN, r²SCAN+SOC) used 41 vCPU-minutes.", "A calculation may also rest on runs that weren't added for it."]}}